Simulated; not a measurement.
{"formula": "ZrSe2", "space_group": "P-3m1", "property": "the phonon spectrum, its stability, and the vibrational entropy and zero-point energy", "method": {"name": "harmonic phonons, starting from the crystal as relaxed in r²SCAN+rVV10", "program": "dft", "settings": {"functional": "r2SCAN"}, "run_in": "r²SCAN+rVV10", "as_run": ["Harmonic phonons with r²SCAN+rVV10, by frozen waves at 8 distinct wavevectors, interpolated by phonopy from a superlattice that is at least 12 Å across. The LO–TO splitting is from Born charges and ε∞ found by perturbation theory with r²SCAN."], "by_quantity": ["standard entropy: r²SCAN+rVV10, harmonic, at 298 K", "heat capacity: r²SCAN+rVV10, harmonic, at constant volume, at 298 K", "highest phonon at Γ without LO–TO splitting: r²SCAN+rVV10, harmonic"], "in_general": "Force constants come from frozen waves, after relaxing the crystal again if the functional is another, and the LO–TO splitting from Born charges. Anharmonicity is left out, so a structure that heat keeps stable can have imaginary modes. Soft modes depend strongly on the cell, and therefore on the functional. Nine in ten simple crystals' entropies lie within 6% of measured ones (76 tests; CRC Handbook; Robie and Hemingway, 1995). The DFT code gives the forces and Born charges. Our own scripts find the force constants and frequencies at the calculated wavevectors. phonopy interpolates between them, and the scripts sum over its modes."}, "notes": ["Harmonic phonons with r²SCAN+rVV10, by frozen waves at 8 distinct wavevectors, interpolated by phonopy from a superlattice that is at least 12 Å across. The LO–TO splitting is from Born charges and ε∞ found by perturbation theory with r²SCAN.", "Dispersion: every mode's frequency in cm⁻¹ along three lines from Γ, in the reciprocal axes of the conventional cell, up to the wave that doubles the primitive cell. A point with * is interpolated. At ζ = 0 the modes have the field of a long wave along that line."], "values": {"has_no_imaginary_phonon_by_r²SCAN+rVV10": true, "lowest_optical_phonon_at_Γ_(negative_if_imaginary)_by_r²SCAN+rVV10_in_cm⁻¹": 116, "highest_phonon_at_Γ_without_the_LO_shift_by_r²SCAN+rVV10_in_cm⁻¹": 251, "lowest_phonon_among_the_waves_that_double_the_cell_(negative_if_imaginary)_by_r²SCAN+rVV10_in_cm⁻¹": 25, "most_imaginary_phonon_(negative_or_0_if_there_is_none)_by_r²SCAN+rVV10_in_cm⁻¹": 0, "top_of_the_phonon_spectrum_by_r²SCAN+rVV10_in_cm⁻¹": 265, "mean_phonon_frequency_by_r²SCAN+rVV10_in_cm⁻¹": 149, "ratio_of_the_lowest_phonon_gap's_upper_edge_to_its_lower_(1_if_there_is_no_gap)_by_r²SCAN+rVV10": 1, "zero-point_energy_by_r²SCAN+rVV10_in_meV_per_atom": 27.7, "vibrational_entropy_at_298_K_by_r²SCAN+rVV10_in_J/(K·mol_of_atoms)": 36.3, "harmonic_heat_capacity_at_298_K_by_r²SCAN+rVV10_in_J/(K·mol_of_atoms)": 23.8}, "structure": {"cell": {"a": 3.788, "c": 6.183}, "sites": [["Zr", "1a", 0, 0, 0], ["Se", "2d", "1/3", "2/3", 0.2537]], "relaxed_in": "r²SCAN+rVV10", "starting_structure": "a calculated one from the Materials Project"}, "notes_on_the_results": {"notes": ["Stability: no mode is imaginary at the wavevectors that were calculated, and the interpolation finds none between them, though it can miss a weak instability to a uniform strain.", "At Γ the optical modes are at 116 (×2), 149 (×2), 195 and 251 cm⁻¹. That is without the field of a longitudinal wave, with which the highest is 264 cm⁻¹. The whole spectrum's top is 265 cm⁻¹.", "On the zone's boundary, where a wave doubles the cell, the lowest mode at each point is 25 cm⁻¹ at A, 63 cm⁻¹ at L and 67 cm⁻¹ at M. The softest has 61% of its kinetic energy on Se and 39% on Zr, and moves the atoms mostly perpendicular to c.", "The spectrum has no gap wider than 6 cm⁻¹.", "The mean frequency is 149 cm⁻¹. By element it is 149 for Zr and 148 for Se. At 298 K the root-mean-square displacement along one axis, averaged over all directions, is 0.101 Å for Zr and 0.095 Å for Se. The displacements are rough, since they rest on long waves that slide layers, chains or molecules past one another.", "The zero-point energy is 27.7 meV per atom, and the vibrational free energy, with it, is −31 meV per atom at 298 K, −174 at 600 K and −423 at 1000 K. At 298 K the entropy is 36.3 and the heat capacity at constant volume 23.8 J/(K·mol of atoms), which is 95% of 3R. These leave out anharmonicity and thermal expansion.", "Along (ζ, 0, 0), ζ = 0: 0 (×3), 116, 149 (×2), 195, 240, 251; ζ = 1/8*: 22, 39, 62, 120, 147, 152, 193, 239, 246; ζ = 1/4: 44, 65, 105, 125, 146, 159, 188, 215, 253; ζ = 3/8*: 61, 84, 120, 128, 147, 166, 186, 189, 259; ζ = 1/2: 67, 95, 118, 136, 144, 168, 174, 192, 259.", "Along (ζ, ζ, 0), ζ = 0: as above; ζ = 1/6*: 49, 78, 112, 139, 145, 164, 186, 215, 245; ζ = 1/4: 63, 109, 135, 148, 150, 170, 187, 205, 240; ζ = 1/3*: 64, 133 (×2), 152 (×2), 169, 192, 225 (×2); ζ = 1/2: 67, 95, 118, 136, 144, 168, 174, 192, 259.", "Along (0, 0, ζ), ζ = 0: 0 (×3), 116 (×2), 149 (×2), 195, 264; ζ = 1/8*: 10 (×2), 18, 117 (×2), 148 (×2), 195, 264; ζ = 1/4*: 18 (×2), 33, 118 (×2), 148 (×2), 193, 264; ζ = 3/8*: 23 (×2), 43, 119 (×2), 147 (×2), 191, 265; ζ = 1/2: 25 (×2), 47, 119 (×2), 147 (×2), 190, 265."]}, "run_times": {"this_calculation": ["r²SCAN+rVV10 single point, 5 runs (3 atoms, 864 k-points): 43 to 47 s each on 4 vCPUs (AMD EPYC), summing to 3.6 min.", "r²SCAN+rVV10 single point, 22 runs: from 21 s (6 atoms, 432 k-points) to 81 s (12 atoms, 216 k-points) on 16 vCPUs, summing to 15 min.", "r²SCAN DFPT permittivity and Born charges with their ground state (3 atoms, 320 k-points, 1,568-point k-mesh for the field's response in a reduced basis): 4.8 min on 4 vCPUs (Intel Xeon).", "phonopy, phonon spectrum and thermal properties from given force constants (3 atoms): 2 s on 4 vCPUs (AMD EPYC).", "phonopy, phonon dispersion from given force constants (3 atoms): 1 s on 4 vCPUs (AMD EPYC).", "Together these used 4.6 vCPU-hours."]}}